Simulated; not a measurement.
{"formula": "Ta3Nb3Ir2", "space_group": "R32", "property": "Bader charges", "method": {"name": "r²SCAN, with Bader's analysis of the density", "program": "our DFT code", "known_error": "In our tests on over 100 crystals, our DFT code's and VASP's mean charges of an element differed by 0.01 e in the median, and by about 0.3 e at most, in perchlorates, where our DFT code's match a calculation with all the electrons."}, "notes": ["A Bader charge is not an oxidation state: in a salt it's usually smaller, and in an alloy it also counts how the atoms share the space.", "Our own script averages the atoms' charges, and gives any maximum of the density on a bond between two like atoms of a non-metal or metalloid to those atoms.", "Electrons between the atoms, as in an electride, count as an atom's unless the density has a maximum there.", "The values leave out spin–orbit coupling."], "values": {"mean_charges_e": {"Ta": 0.75, "Nb": 0.78, "Ir": -2.3}, "mean_basin_volumes_Å3": {"Ta": 15.2, "Nb": 14.5, "Ir": 23.5}}, "structure": {"cell": {"a": 7.277, "c": 8.912}, "sites": [["Ta", "9d", 0.7503, 0, 0], ["Nb", "9e", 0.2503, 0, 0.5], ["Ir", "6c", 0, 0, 0.2482]], "relaxed_in": "r²SCAN", "starting_structure": "a calculated one from the Open Quantum Materials Database"}, "ground_state": {"method": "r²SCAN", "program": "our DFT code", "energy_above_hull_meV_per_atom": 1, "magnetic_order": "none"}, "run_times": {"this_property": ["Our DFT code, r²SCAN single point with Bader charges (8 atoms, 686 k-points): 40 s on 4 vCPUs (AMD EPYC)."]}}